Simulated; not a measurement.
{"formula": "Sr2Ag6Zn3", "space_group": "R-3c", "property": "optical response and colour of a metal", "method": {"name": "r²SCAN", "program": "dft", "known_error": "In our tests on 21 metals, its reflectance near 633 nm missed the measured one by 4 percentage points in the median, but by 19 to 28 in copper, TiN and AuAl₂, and in an earlier test by 38 in VN."}, "notes": ["The spectrum is that of independent particles, without local fields or spin–orbit coupling. The free electrons' damping isn't calculated, but taken as 0.1 eV. The transitions between bands are smeared by 0.1 eV, and their lifetimes, which would smooth peaks and dips, are left out.", "A reflectance is a flat surface's at normal incidence, and the colour is that of its mirror reflection in daylight. They and ε are means over polarisations. The film is free-standing and has that mean ε, and the sunlight is AM1.5G. The sphere is far smaller than the wavelength, and a value for a range is a mean over photon energy.", "r²SCAN puts the filled d bands of Ag too high, so any transitions from them begin too low, in a true metal by some tenths of an eV.", "The lowest plasmon is taken as the first energy at which ε₁ rises through zero with an ε₂ under 2, or under 5 if that zero is sharp. The strongest peak of energy loss can lie far higher."], "values": {"unscreened_plasma_energy_of_free_electrons_eV": 4.89, "polarisation_of_plasmon_and_onset": "none, as they are those of the mean ε", "lowest_plasmon_eV": 7.56, "interband_onset_eV": null, "reflectance_percent": {"450 nm": 71, "550 nm": 72, "633 nm": 73, "650 nm": 74}, "permittivity_at_633_nm": {"ε1": -14, "ε2": 13}, "interband_ε2": {"0.5 eV": 77, "0.75 eV": 46, "1 eV": 28, "1.25 eV": 24, "1.5 eV": 21, "2 eV": 12, "3 eV": 4.0, "5 eV": 3.9}, "plasmonic_quality_−ε1/ε2_at_633_nm": 1.1, "colour_CIELAB": {"L*": 88, "a*": -1, "b*": 1, "C*": 1}, "sunlight_absorbed_by_an_opaque_piece_percent": 26, "daylight_through_a_10_nm_film_percent": 32, "width_of_hyperbolic_range_eV": 0.0, "absorption_of_a_small_sphere_in_water_um2_per_um3": {"400 to 700 nm": 25, "700 to 1350 nm": 4.1}, "mean_interband_ε2_from_800_to_2500_nm": 35}, "structure": {"cell": {"a": 8.505, "c": 21.976}, "sites": [["Sr", "12c", 0, 0, 0.0929], ["Ag", "36f", 0.0142, 0.3691, 0.3489], ["Zn", "18e", 0.1833, 0, 0.25]], "relaxed_in": "r²SCAN", "starting_structure": "a guess, made by putting other elements into another crystal's structure, and relaxing or resizing it with learned potentials"}, "ground_state": {"method": "r²SCAN", "program": "dft", "energy_above_hull_meV_per_atom": 0, "magnetic_order": "none"}, "notes_on_the_results": {"notes": ["With the transitions between bands, the lowest plasmon lies at 7.56 eV, where the mean ε₁ rises through zero and ε₂, with the free electrons' part, is 1.7. By axis, the lowest plasmons are: none under 8 eV (a zero at 4.41 eV is too damped) across c and 7.38 eV along c.", "Up to 8 eV, the mean ε₂ of the transitions between bands has a local peak of 4.0 at 4.8 eV. It is already over 1 at 0.3 eV, the lowest energy that is looked at, so no onset is given. A clear window, in which it stays under 1 just above the plasmon, is looked for only where the plasmon lies under 5 eV.", "At 633 nm, depending on the polarisation, it reflects 71% across c and 78% along c, a contrast of 7 points.", "Between 0.5 and 5 eV, a small sphere of it in water absorbs with its most prominent peak at 3.36 eV, where its cross-section for each volume is 113 μm² per μm³ and ε is −3.3 + 3.1i for the polarisation that absorbs most. The sphere's plasmon needs ε₁ near −3.5 and a small ε₂.", "From 7.39 eV to 8 eV, the highest that is looked at, ε₁ is negative for one polarisation and positive for another, and that is the widest of several such stretches. But to count as hyperbolic it has to be larger in size than ε₂ in both, and no such range is 0.05 eV wide. Within that stretch it comes nearest at 7.50 eV, where ε is −0.13 + 1.7i across c and 0.13 + 1.6i along c."]}, "run_times": {"this_property": ["r²SCAN single point with independent-particle optics (22 atoms, 5×5×5 k-mesh, 322 bands, k·p interpolation between the k-points): 42 s on 16 vCPUs (AMD EPYC)."]}}